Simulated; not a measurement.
{"formula": "Ag4Au3Zn", "space_group": "Immm", "property": "Bader charges", "method": {"name": "r²SCAN, with Bader's analysis of the density", "program": "our DFT code", "known_error": "In our tests on over 100 crystals, our DFT code's and VASP's mean charges of an element differed by 0.01 e in the median, and by about 0.3 e at most, in perchlorates, where our DFT code's match a calculation with all the electrons."}, "notes": ["Sites are numbered by element in the order of the structure's list, and are given only where an element's atoms differ by 0.05 e or more.", "A Bader charge is not an oxidation state: in a salt it's usually smaller, and in an alloy it also counts how the atoms share the space.", "Our own script averages the atoms' charges, and gives any maximum of the density on a bond between two like atoms of a non-metal or metalloid to those atoms.", "Electrons between the atoms, as in an electride, count as an atom's unless the density has a maximum there.", "The values leave out spin–orbit coupling."], "values": {"mean_charges_e": {"Ag": 0.1, "Au": -0.31, "Zn": 0.53}, "charges_of_unlike_sites_e": {"Au1": -0.23, "Au2": -0.35}, "mean_basin_volumes_Å3": {"Ag": 16.5, "Au": 19.3, "Zn": 12.8}}, "structure": {"cell": {"a": 4.692, "b": 4.749, "c": 12.266}, "sites": [["Ag", "4i", 0, 0, 0.2512], ["Ag", "4j", 0.5, 0, 0.1228], ["Au", "2a", 0, 0, 0], ["Au", "4j", 0.5, 0, 0.3787], ["Zn", "2c", 0.5, 0.5, 0]], "relaxed_in": "r²SCAN", "starting_structure": "a calculated one from the Alexandria database"}, "ground_state": {"method": "r²SCAN", "program": "our DFT code", "energy_above_hull_meV_per_atom": 63, "magnetic_order": "none"}, "run_times": {"this_property": ["Our DFT code, r²SCAN single point with Bader charges (8 atoms, 768 k-points): 71 s on 4 vCPUs (Intel Xeon)."]}}